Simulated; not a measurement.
{"material": "amorphous SiO₂/largely crystalline HfO₂ with an oxide layer of 75% Lu and 25% Ge", "family": "dipole layers between amorphous silica and largely crystalline hafnia", "design": {"dopant": "Ge", "codopant": "Lu", "share": 75}, "added_cations_1e14_per_cm2": {"Ge": 1.81, "Lu": 5.44}, "method": "Learned potentials made this structure. NEP89 quenched the two films, and PET-MAD relaxed them, and then, with every mass set to 25 u, melted the middle of the stack at 5000 K, held it at 3200 K for 4.5 ps, cooled it to 1400 K in 9 ps and then to 100 K, and relaxed it. r²SCAN at 500 eV (PAW, Γ point, dipole correction) then relaxed it for up to 12 steps, towards 0.12 eV/Å. Atoms tagged 0 stayed where the potentials put them, and those tagged 2 moved as one body. The undoped stacks' and crystalline oxides' values were calculated beforehand in the DFT code, with the same PAW files. A threshold shift is the vacuum step of a blank, which is the same stack with a layer of HfO₂, less this stack's.", "check_against_measurements": "This method missed its check: for six elements, differences between mean shifts were 0.32 V off, where 0.25 was allowed and predicting no change gives 0.44. That supports a large change's direction, and not its size. The other quantities are unchecked. No measured shift was compared for Ge. No measured shift was compared for Lu.", "limits": "There is no silicon channel, gate metal or fixed charge, and the layer was put at the interface by hand. The potentials have no explicit long-range electrostatics. PET-MAD's energies favour large dipoles more than r²SCAN's do, so it probably exaggerates differences between layers. The slab's free faces can set its gap. The melt's height is fixed by an assumed volume for each oxide, which the added thickness mostly repeats.", "note": "This is one small glass. Its step scatters from glass to glass by 0.6 to 1.2 V, depending on the layer, so only the mean of many is a prediction. A state's shares are as the DFT code divides it among the atoms, and another division would give other shares.", "zero_of_the_shifts": "The blank only adds HfO₂ to HfO₂, which should shift nothing, yet its vacuum step lies 0.26 ± 0.05 V from that of the stack with no layer, for an unknown cause. So the zero of these shifts is unsure by about that much, and those from the blank were mostly more negative than the measured ones. This layer's mean shift is negative from the blank and positive from the stack with no layer, so the calculation doesn't show which way it moves a threshold.", "threshold_shift_of_all_cells_V": {"mean": -0.256, "standard_error": 0.082, "cells": 127, "mean_from_the_stack_with_no_layer": 0.015}, "r2SCAN": {"vacuum_step_hafnia_less_silica_eV": -1.219, "slab_gap_eV": 4.064, "highest_filled_state_shares": {"O": 0.94, "Si": 0.0, "Hf": 0.05, "Lu": 0.01, "Ge": 0.0}, "lowest_empty_state_shares": {"O": 0.4, "Si": 0.0, "Hf": 0.6, "Lu": 0.0, "Ge": 0.0}, "threshold_shift_V": -0.61, "largest_force_left_eV_per_angstrom": 0.061, "dopants": {"Ge": {"effective_coordination_number": 4.34, "oxygen_bond_angstrom": 1.787, "share_of_its_oxygens_on_Si": 0.33, "share_of_its_oxygens_on_Hf": 0.56}, "Lu": {"effective_coordination_number": 5.26, "oxygen_bond_angstrom": 2.203, "share_of_its_oxygens_on_Si": 0.41, "share_of_its_oxygens_on_Hf": 0.63}}, "Si_O_Si_bridges": 41, "oxygens_on_one_Si": 14, "O_O_bonds": 0}, "structure_from_the_learned_potentials": {"cell_angstrom": [10.5, 10.5, 29.0], "elements": "O O Si O O Si O O O O Si Si O Si O O Si Si Si O Si O O O Si Si O O O O Si Si O O O O Si O O O O O Si O Si Si O Si O O O O Si O O O O O O O O Si O Si Si Si O O Si O O O O O Hf O O O O O O Hf Hf Hf Hf O Hf Hf O O O O O O O Hf O Hf O O O O O O Hf O Hf Hf O O Hf O Hf O O O O O Hf Hf Hf O O Hf O O O Hf O O O Hf Hf O O Hf O O O O Hf Hf O O O O Lu O O O Ge O Lu O Lu O Ge Lu Lu O O O O Lu O", "tags": "100111001101111001110010100101000110100000010100001100010110011111110101211221212111122111112222212112211222112221221111111122221112212212112222111111111111111111111", "positions_angstrom": [[7.444, 4.359, 10.837], [4.109, 6.675, 7.352], [1.584, 4.051, 7.875], [9.204, 10.447, 11.949], [6.214, 6.533, 11.162], [1.384, 4.58, 10.982], [2.352, 7.379, 5.599], [8.678, 5.124, 7.492], [3.525, 2.186, 9.879], [9.072, 3.138, 9.546], [1.629, 8.667, 6.319], [7.367, 7.023, 12.237], [6.423, 9.551, 15.475], [1.233, 9.187, 9.382], [5.747, 1.806, 14.875], [1.655, 8.47, 7.946], [7.398, 9.168, 8.408], [1.676, 0.574, 14.917], [8.441, 1.132, 12.769], [1.993, 6.041, 11.204], [3.836, 0.393, 6.177], [2.869, 3.189, 7.407], [1.684, 0.421, 13.332], [0.127, 3.354, 7.711], [1.771, 7.379, 12.039], [7.943, 5.652, 6.128], [7.91, 9.407, 5.308], [10.168, 9.209, 9.76], [6.96, 10.434, 7.488], [1.785, 8.547, 10.831], [5.672, 6.67, 7.772], [6.789, 10.482, 5.867], [5.194, 10.15, 5.627], [1.853, 0.185, 9.327], [0.288, 0.23, 15.748], [5.534, 3.272, 6.533], [8.932, 9.324, 10.819], [0.074, 8.82, 5.831], [6.182, 8.06, 8.468], [6.534, 6.389, 6.441], [7.602, 4.289, 5.256], [2.514, 9.981, 5.925], [3.943, 3.288, 6.178], [4.171, 10.213, 10.348], [9.007, 8.393, 6.034], [5.65, 8.759, 14.295], [3.984, 0.674, 7.782], [2.973, 6.073, 6.346], [8.116, 2.613, 7.159], [3.692, 1.853, 5.423], [10.287, 4.559, 11.449], [1.634, 4.283, 9.454], [9.042, 3.619, 8.007], [3.614, 4.779, 5.524], [7.008, 1.477, 5.223], [0.691, 7.079, 13.2], [8.846, 6.849, 5.481], [2.347, 3.566, 11.813], [8.088, 5.832, 12.988], [8.65, 8.45, 7.632], [5.913, 5.393, 8.74], [3.453, 0.662, 9.302], [8.983, 2.573, 12.212], [8.894, 3.676, 11.043], [3.779, 3.001, 11.237], [6.081, 5.118, 10.381], [8.538, 7.907, 11.485], [4.847, 4.191, 10.939], [7.038, 2.917, 5.993], [7.696, 9.74, 9.865], [1.665, 5.462, 7.097], [4.921, 10.007, 13.406], [0.486, 6.016, 23.771], [3.501, 0.647, 18.3], [0.14, 4.239, 19.35], [8.126, 7.757, 21.762], [5.406, 0.762, 21.957], [5.563, 4.367, 18.894], [8.171, 2.505, 23.716], [0.45, 1.122, 18.391], [0.481, 2.516, 23.776], [3.085, 7.958, 19.576], [8.024, 8.052, 19.654], [7.422, 4.571, 19.646], [10.101, 2.018, 16.499], [0.479, 9.519, 23.777], [6.879, 4.257, 23.344], [5.401, 0.721, 19.41], [9.465, 9.61, 20.123], [1.026, 7.962, 16.54], [8.763, 4.686, 18.073], [1.002, 5.58, 15.494], [8.127, 4.254, 21.758], [8.171, 9.502, 23.722], [5.406, 4.262, 21.954], [1.628, 7.767, 23.348], [0.156, 0.764, 21.96], [2.108, 0.971, 19.582], [2.876, 7.773, 21.761], [4.209, 2.279, 20.183], [4.554, 7.962, 15.163], [8.126, 0.754, 21.764], [5.406, 7.765, 21.956], [3.52, 5.436, 15.412], [10.408, 6.459, 17.16], [0.154, 7.766, 21.961], [4.291, 2.512, 22.243], [6.877, 7.757, 23.347], [5.828, 0.58, 17.479], [6.886, 1.123, 12.243], [1.626, 0.767, 23.351], [8.176, 6.001, 23.717], [9.542, 2.511, 22.245], [3.344, 4.211, 17.641], [5.73, 2.51, 23.771], [2.922, 9.518, 23.721], [8.752, 0.368, 17.456], [9.432, 2.66, 20.107], [3.627, 4.144, 19.588], [8.552, 0.867, 19.498], [2.174, 4.072, 16.071], [4.2, 1.915, 12.398], [6.553, 4.833, 16.133], [7.177, 0.895, 16.031], [2.877, 4.265, 21.758], [2.927, 6.017, 23.712], [2.924, 2.52, 23.72], [9.544, 6.011, 22.244], [1.777, 3.057, 19.715], [8.947, 6.018, 15.81], [3.821, 6.077, 20.138], [9.54, 9.514, 22.248], [6.875, 0.757, 23.348], [4.285, 9.473, 20.152], [5.733, 6.01, 23.768], [4.294, 6.014, 22.239], [6.874, 6.468, 19.488], [0.156, 4.262, 21.96], [1.129, 5.886, 18.7], [8.082, 2.587, 16.793], [1.631, 4.264, 23.346], [4.289, 9.514, 22.246], [5.729, 9.51, 23.774], [2.877, 0.771, 21.764], [9.245, 7.87, 18.06], [8.47, 0.975, 14.369], [3.134, 9.98, 12.148], [6.922, 2.049, 19.605], [2.795, 10.099, 15.554], [9.497, 3.614, 15.146], [5.526, 1.214, 13.296], [6.975, 9.788, 19.536], [4.949, 5.686, 17.039], [1.661, 9.359, 19.283], [9.859, 5.447, 13.935], [0.536, 3.632, 17.373], [8.204, 4.38, 16.277], [4.371, 9.619, 16.784], [0.124, 9.552, 17.701], [4.02, 7.739, 17.826], [9.36, 5.737, 20.211], [3.012, 7.963, 12.906], [1.704, 2.206, 15.384], [2.431, 7.287, 14.969], [6.588, 7.988, 13.279]]}, "structure_after_r2SCAN": {"cell_angstrom": [10.5, 10.5, 29.0], "elements": "O O Si O O Si O O O O Si Si O Si O O Si Si Si O Si O O O Si Si O O O O Si Si O O O O Si O O O O O Si O Si Si O Si O O O O Si O O O O O O O O Si O Si Si Si O O Si O O O O O Hf O O O O O O Hf Hf Hf Hf O Hf Hf O O O O O O O Hf O Hf O O O O O O Hf O Hf Hf O O Hf O Hf O O O O O Hf Hf Hf O O Hf O O O Hf O O O Hf Hf O O Hf O O O O Hf Hf O O O O Lu O O O Ge O Lu O Lu O Ge Lu Lu O O O O Lu O", "tags": "100111001101111001110010100101000110100000010100001100010110011111110101211221212111122111112222212112211222112221221111111122221112212212112222111111111111111111111", "positions_angstrom": [[7.5, 4.426, 10.844], [4.109, 6.675, 7.352], [1.584, 4.051, 7.875], [9.262, 10.536, 11.876], [6.32, 6.622, 11.126], [1.457, 4.707, 10.944], [2.352, 7.379, 5.599], [8.678, 5.124, 7.492], [3.539, 2.282, 9.881], [9.095, 3.196, 9.551], [1.629, 8.667, 6.319], [7.494, 7.106, 12.179], [6.65, 9.782, 15.37], [1.27, 9.291, 9.335], [5.942, 2.011, 14.799], [1.655, 8.47, 7.946], [7.398, 9.168, 8.408], [1.869, 0.897, 14.745], [8.591, 1.277, 12.682], [2.083, 6.173, 11.092], [3.836, 0.393, 6.177], [2.869, 3.189, 7.407], [1.732, 0.666, 13.172], [0.127, 3.354, 7.711], [1.931, 7.526, 11.927], [7.943, 5.652, 6.128], [7.91, 9.407, 5.308], [10.207, 9.316, 9.691], [6.96, 10.434, 7.488], [1.863, 8.7, 10.771], [5.672, 6.67, 7.772], [6.789, 10.482, 5.867], [5.194, 10.15, 5.627], [1.863, 0.294, 9.245], [0.561, 0.532, 15.678], [5.534, 3.272, 6.533], [8.994, 9.4, 10.765], [0.074, 8.82, 5.831], [6.182, 8.06, 8.468], [6.534, 6.389, 6.441], [7.602, 4.289, 5.256], [2.514, 9.981, 5.925], [3.943, 3.288, 6.178], [4.197, 10.322, 10.324], [9.007, 8.393, 6.034], [5.879, 8.962, 14.21], [3.984, 0.674, 7.782], [2.973, 6.073, 6.346], [8.116, 2.613, 7.159], [3.692, 1.853, 5.423], [10.357, 4.738, 11.381], [1.672, 4.311, 9.44], [9.042, 3.619, 8.007], [3.614, 4.779, 5.524], [7.008, 1.477, 5.223], [0.872, 7.286, 13.113], [8.846, 6.849, 5.481], [2.414, 3.718, 11.812], [8.208, 5.908, 12.927], [8.65, 8.45, 7.632], [5.913, 5.393, 8.74], [3.454, 0.76, 9.291], [9.196, 2.696, 12.164], [8.978, 3.804, 11.027], [3.827, 3.111, 11.228], [6.143, 5.188, 10.382], [8.677, 7.957, 11.415], [4.899, 4.294, 10.95], [7.038, 2.917, 5.993], [7.708, 9.756, 9.856], [1.665, 5.462, 7.097], [5.166, 10.177, 13.285], [0.778, 6.365, 23.633], [3.724, 1.002, 18.156], [0.421, 4.553, 19.216], [8.418, 8.106, 21.624], [5.698, 1.111, 21.82], [5.848, 4.713, 18.741], [8.462, 2.854, 23.579], [0.655, 1.426, 18.337], [0.772, 2.865, 23.638], [3.376, 8.289, 19.452], [8.285, 8.393, 19.528], [7.698, 4.886, 19.52], [10.325, 2.309, 16.397], [0.771, 9.868, 23.64], [7.17, 4.606, 23.206], [5.67, 1.052, 19.279], [9.755, 9.929, 19.983], [1.273, 8.274, 16.404], [9.016, 4.986, 17.932], [1.227, 5.842, 15.391], [8.418, 4.604, 21.621], [8.462, 9.851, 23.585], [5.697, 4.611, 21.816], [1.92, 8.116, 23.21], [0.448, 1.113, 21.822], [2.358, 1.304, 19.469], [3.168, 8.122, 21.624], [4.508, 2.627, 20.046], [4.751, 8.203, 15.072], [8.418, 1.103, 21.626], [5.697, 8.114, 21.818], [3.746, 5.679, 15.248], [10.636, 6.776, 17.014], [0.445, 8.116, 21.824], [4.582, 2.862, 22.105], [7.168, 8.106, 23.209], [6.069, 0.808, 17.368], [7.038, 1.37, 12.157], [1.918, 1.116, 23.214], [8.467, 6.35, 23.579], [9.833, 2.86, 22.108], [3.602, 4.54, 17.507], [6.021, 2.859, 23.633], [3.214, 9.867, 23.584], [9.001, 0.655, 17.334], [9.695, 3.011, 19.981], [3.924, 4.484, 19.444], [8.84, 1.201, 19.374], [2.409, 4.342, 15.957], [4.294, 2.042, 12.386], [6.784, 5.123, 15.974], [7.422, 1.13, 15.936], [3.169, 4.614, 21.62], [3.219, 6.366, 23.574], [3.216, 2.869, 23.582], [9.835, 6.36, 22.107], [2.065, 3.386, 19.594], [9.167, 6.312, 15.681], [4.111, 6.417, 20.003], [9.831, 9.863, 22.111], [7.167, 1.106, 23.211], [4.564, 9.819, 20.015], [6.025, 6.36, 23.63], [4.586, 6.363, 22.102], [7.169, 6.791, 19.403], [0.447, 4.611, 21.822], [1.39, 6.183, 18.512], [8.297, 2.861, 16.665], [1.923, 4.613, 23.208], [4.581, 9.863, 22.109], [6.02, 9.859, 23.637], [3.168, 1.12, 21.627], [9.483, 8.185, 17.924], [8.661, 1.141, 14.277], [3.277, 10.149, 12.168], [7.199, 2.376, 19.448], [3.09, 10.487, 15.28], [9.725, 3.876, 15.037], [5.694, 1.407, 13.229], [7.261, 10.137, 19.445], [5.179, 6.008, 16.855], [1.948, 9.678, 19.154], [10.048, 5.675, 13.824], [0.796, 3.886, 17.256], [8.426, 4.658, 16.162], [4.558, 9.948, 16.64], [0.375, 9.846, 17.618], [4.265, 8.065, 17.696], [9.663, 6.066, 20.069], [3.21, 8.073, 12.765], [1.917, 2.524, 15.181], [2.638, 7.505, 14.838], [6.78, 8.12, 13.219]]}, "run_times": ["melt and quench of 2 cells with the learned potential PET-MAD, 64 runs (165 atoms): 2,014 to 6,081 s each on 4 vCPUs (AMD EPYC, Intel Xeon).", "r²SCAN relaxation, 128 runs (165 atoms): 111 to 1,196 s each on 16 vCPUs (AMD EPYC, Intel Xeon).", "HSE06 single point, 4 runs (165 atoms): 721 to 975 s each on 16 vCPUs (AMD EPYC, Intel Xeon)."]}